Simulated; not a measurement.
{"formula": "TaCoRuIr", "space_group": "Pmmm", "property": "electric field gradients and quadrupole couplings", "method": {"name": "r²SCAN", "program": "dft", "known_error": "These runs use the DFT code's usual PAW data, as the ground state did."}, "notes": ["The gradients are for atoms at rest. Vzz is the tensor's principal value of largest size. A coupling is the size of eQVzz/h, for the isotope's tabulated quadrupole moment Q (Stone, IAEA, INDC(NDS)-0833, 2021).", "Spin–orbit coupling is left out, which can move the gradients at and beside Ta and Ir. In our tests it moved some heavy elements' by next to nothing, and Bi's in Bi₂Se₃ by over half.", "The gradients are those of the magnetic state, whose order, uneven filling of the orbitals or slight distortion can give a site a gradient or an asymmetry that the structure's symmetry forbids. Where it makes a site's atoms differ, the largest is given. An NQR line leaves out the hyperfine field of that order, which would split it.", "The remaining notes are on the crystal's structure and ground state.", "r²SCAN puts the magnetic metals Cr, Fe and Co too low in energy beside many of their compounds, so one that has been made can seem unstable, most of all where that element is among its competing phases.", "r²SCAN can give a metal moments that are too large, or that the real one lacks, and can choose the wrong order."], "caution": "Some of these results are doubtful; see the notes after them.", "values": {"sites": {"Ta": {"Vzz_1e21_V_per_m2": -3.46, "asymmetry": 0.74, "isotope": "181Ta", "quadrupole_coupling_size_MHz": 265, "highest_NQR_line_MHz": 53.5}, "Co": {"Vzz_1e21_V_per_m2": -2.42, "asymmetry": 0.67, "isotope": "59Co", "quadrupole_coupling_size_MHz": 24.5, "highest_NQR_line_MHz": 5.0}, "Ru": {"Vzz_1e21_V_per_m2": 3.87, "asymmetry": 0.25, "isotope": "101Ru", "quadrupole_coupling_size_MHz": 43.0, "highest_NQR_line_MHz": 12.8}, "Ir": {"Vzz_1e21_V_per_m2": 10.9, "asymmetry": 0.4, "Vzz_axis": "along a", "isotope": "191Ir", "quadrupole_coupling_size_MHz": 214, "highest_NQR_line_MHz": 110}}}, "structure": {"cell": {"a": 3.727, "b": 3.863, "c": 3.869}, "sites": [["Ta", "1a", 0, 0, 0], ["Co", "1g", 0, 0.5, 0.5], ["Ru", "1f", 0.5, 0.5, 0], ["Ir", "1d", 0.5, 0, 0.5]], "relaxed_in": "r²SCAN", "starting_structure": "a calculated one from the Alexandria database"}, "ground_state": {"method": "r²SCAN", "program": "dft", "energy_above_hull_meV_per_atom": 58, "magnetic_order": "antiferromagnetic"}, "notes_on_the_results": {"notes": ["By Löwdin's projections in the DFT code, Ir's d orbitals hold 7.94 electrons, and dxy + dx²−y² − (dxz + dyz)/2 − dz² is −0.05, with z along the axis of Vzz. These counts move charge from anions to cations, so they compare only between sites with like neighbours, and to about 0.03 electron. A positive imbalance makes Vzz more positive, but uneven p orbitals, which aren't counted, often outweigh it.", "The gradient at Ir is less sure than the known error says.", "At Ta, Co and Ru, a coarser mesh of k-points may change the gradient by up to a quarter, or by 0.04 × 10²¹ V/m² where it is small."]}, "run_times": {"this_property": ["r²SCAN single point with electric field gradients (8 atoms, 3,564 k-points, spin-polarised): 1.7 min on 16 vCPUs (Intel Xeon).", "r²SCAN single point with electric field gradients on a coarser k-mesh as a check (8 atoms, 1,716 k-points, spin-polarised): 2.1 min on 16 vCPUs (Intel Xeon).", "r²SCAN single point (8 atoms, 800 k-points, spin-polarised): 26 s on 16 vCPUs (AMD EPYC).", "Together these used 68 vCPU-minutes."]}}